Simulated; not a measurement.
{"formula": "Ca6Bi2ON", "space_group": "Fm-3m", "property": "orbital make-up of the electronic states", "method": {"name": "r²SCAN, with Löwdin's projections of the states", "program": "our DFT code", "known_error": "In our tests on 61 crystals, our DFT code and VASP agreed within 0.05 eV on a centre and 1 point on a share nine times in ten, but another choice of orbitals often changes a share by 10 to 60% of itself, and typically moves a centre by 0.1 eV, or by 0.3 for an early metal's d and 0.7 for a metal's p."}, "notes": ["Our DFT code projects the states on free atoms' orbitals, made orthogonal by Löwdin's method, and our own script averages over energy, so counts and shares are approximate.", "A shell's centre is the mean energy of the middle 80% of its filled states, over all its element's atoms, and its marks are the means around their 10% and 90% points. Its count includes its share of the bonds, so a formally empty shell has one too.", "What a shell has below the lowest energy that is counted, as in the 2s bands of N, O and F, is left out, so its count can be short.", "Energies are from the Fermi level, and states are counted down to −12 eV, or −17 for Bi 6s. A shell may have gaps between its marks, so its centre is a mean and needn't be a level. Weight in a distant band can pull a mark far out, and the centre too.", "Densities of states are of both spins, and are converged to about 5%, except beside narrow peaks and in dips. Those at the Fermi level are averaged over about 0.1 eV, so beside a steep edge they take in its tail.", "The rest of the states lies in shells that aren't named, such as most elements' outer s, or in no orbital, as between the atoms. Most metals' empty p shells aren't projected on, so their neighbours' counts and shares take in part of that weight.", "The empty d shell of Ca is projected on for the shares, and not for the counts.", "The d shell of Ca is wide enough to take in part of the neighbours' states, so its weight at the Fermi level can be too high.", "These states are calculated without spin–orbit coupling, which would split Bi 6p."], "structure": {"cell": {"a": 9.723}, "sites": [["Ca", "24e", 0.2525, 0, 0], ["Bi", "8c", 0.25, 0.25, 0.25], ["O", "4a", 0, 0, 0], ["N", "4b", 0.5, 0.5, 0.5]], "relaxed_in": "r²SCAN", "starting_structure": "a calculated one from the Alexandria database"}, "values": {"filled_shells": {"Bi 6s": {"electrons_per_atom": 1.8, "centre_eV": -12.1, "lower_mark_eV": -12.3, "upper_mark_eV": -11.7}, "Bi 6p": {"electrons_per_atom": 4.9, "centre_eV": -3.6, "lower_mark_eV": -4.6, "upper_mark_eV": -2.8}, "O 2p": {"electrons_per_atom": 5.4, "centre_eV": -5.8, "lower_mark_eV": -6.0, "upper_mark_eV": -4.8}, "N 2p": {"electrons_per_atom": 4.9, "centre_eV": -3.56, "lower_mark_eV": -4.4, "upper_mark_eV": -3.1}}, "states_at_the_fermi_level_per_eV_per_atom": 0.23, "mean_states_per_eV_per_atom_in_ranges_from_the_fermi_level": {"−1.5 to 0 eV": 0.067, "−0.3 to 0 eV": 0.18, "0 to 0.3 eV": 0.35, "0 to 1.5 eV": 0.95}, "shares_at_the_fermi_level_percent": {"Ca 3d": 78, "Bi 6p": 3, "Bi 6s": 2, "the rest": 16}, "states_at_the_fermi_level_per_eV_per_atom_of_its_element": {"Ca 3d": 0.3, "Bi 6s": 0.027, "Bi 6p": 0.033, "O 2p": 0.004, "N 2p": 0.005}}, "ground_state": {"method": "r²SCAN", "program": "our DFT code", "energy_above_hull_meV_per_atom": 47, "magnetic_order": "none"}, "notes_on_the_results": {"notes": ["Within 1.5 eV of the Fermi level the density of states, per eV and atom and averaged over about 0.1 eV, is highest (1.58) at the upper end of that range. Unaveraged, it is under 0.002, as in a gap or a very light band, from about −2.12 to −0.97 eV."]}, "run_times": {"this_property": ["Our DFT code, r²SCAN single point with density of states, 2 runs (10 atoms, 7×7×7 k-mesh, 12×12×12 k-mesh for the density of states): 9 to 11 s each on 16 vCPUs (AMD EPYC).", "Of these, the runs added for the analysis of the shells (methods run: r²SCAN) used 2.4 vCPU-minutes.", "Of these, the runs added for the analysis of the Fermi level (methods run: r²SCAN) used 2.9 vCPU-minutes.", "A calculation may also rest on runs that weren't added for it."]}}